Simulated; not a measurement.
{"formula": "Ti3Zn2In", "space_group": "P4/mmm", "property": "relaxed structure and formation energy", "method": {"name": "r²SCAN", "program": "dft", "known_error": "On alloys and other crystals with few anions or none in our tests, it missed measured formation enthalpies by 0.05 eV per atom and volumes by 1.5% on average. Its competing phases and elements may have used any of our builds. Put on one zero, their energies agreed within 0.13 meV per atom in nine of ten, but about one magnetic run in fifty ended in another state."}, "notes": ["A learned potential took the relaxation's first steps, and DFT finished it. No distortion of lower symmetry was looked for, except any that an order of spins or orbitals brings, so the crystal may be unstable against one.", "The hull is built from a list of measured and predicted phases of these elements, in the same method. Most of those were relaxed by a learned potential and then loosely by DFT, which in a few left the potential's cell as it was.", "In our tests the cohesive energies of 22 transition metals missed by 0.4 eV per atom on average, and a compound carries its elements' errors in proportion.", "The states at the Fermi level are averaged over about 0.1 eV.", "A label such as Ti1 counts that element's sites, in the structure's order.", "The formation energy is relative to ω-Ti (lower in r²SCAN than its usual form), hcp Zn and tetragonal In.", "Our list of phases has no other structure of this formula, so none was compared.", "r²SCAN can give a metal moments that are too large, or that the real one lacks, and can choose the wrong order."], "caution": "Some of these results are doubtful; see the notes after them.", "values": {"formation_energy_eV_per_atom": -0.261, "energy_above_hull_meV_per_atom": 16, "cohesive_energy_eV_per_atom": 3.49, "band_gap_eV": 0.0, "states_at_fermi_level_per_eV_per_atom": 0.4, "unenhanced_sommerfeld_coefficient_mJ_per_K2_per_mol_of_atoms": 0.95, "density_g_per_cm3": 6.46, "volume_Å3_per_atom": 16.67, "magnetic_order": "antiferromagnetic", "kind_of_order_is_decided_in_this_method": false, "net_moment_μB_per_formula_unit": 0.0, "dimensions_of_bonding": 3, "is_polar": false, "nearest_neighbours_Å": {"Ti–Zn": 2.76, "In–In": 2.88}, "neighbours": {"Ti1": "8 Zn at 2.79 Å and 4 Ti at 2.88 Å [cuboctahedron]", "Ti2": "4 Zn at 2.76 Å, 4 Ti at 2.88 Å and 4 In at 3.05 Å [cuboctahedron]", "Zn": "8 Ti (4 at 2.76 and 4 at 2.79 Å) and 4 Zn at 2.88 Å [cuboctahedron]", "In": "4 In at 2.88 Å and 8 Ti at 3.05 Å [cuboctahedron]"}, "lowest_mixture_of_other_formulas": [{"formula": "Ti2ZnIn", "space_group": "P4/mmm", "share_of_atoms": 0.667, "formation_energy_eV_per_atom": -0.283, "structure_is_from": "Alexandria"}, {"formula": "TiZn", "space_group": "P4/mmm", "share_of_atoms": 0.333, "formation_energy_eV_per_atom": -0.263, "structure_is_by_analogy": true}], "energy_above_that_mixture_meV_per_atom": 16}, "structure": {"cell": {"a": 2.878, "c": 12.069}, "sites": [["Ti", "1a", 0, 0, 0], ["Ti", "2g", 0, 0, 0.3119], ["Zn", "2h", 0.5, 0.5, 0.1576], ["In", "1d", 0.5, 0.5, 0.5]], "relaxed_in": "r²SCAN", "before_relaxation": {"source": "a calculated one from the Alexandria database", "space_group": "P4/mmm", "cell": {"a": 2.889, "c": 12.059}, "sites": [["Ti", "1a", 0, 0, 0], ["Ti", "2g", 0, 0, 0.3121], ["Zn", "2h", 0.5, 0.5, 0.1577], ["In", "1d", 0.5, 0.5, 0.5]]}}, "notes_on_the_results": {"notes": ["The relaxed crystal is itself among the listed phases, one from Alexandria.", "The magnetic order is undecided, since the lowest states are too close to rank with confidence."]}, "run_times": {"relaxation_and_ground_state": ["The learned potential PET-MAD, first guess at the structure, which DFT may not use (6 atoms): 13 s on 4 vCPUs (AMD EPYC).", "r²SCAN single point, 15 runs: from 9 s (6 atoms, 484 k-points, light settings) to 47 s (6 atoms, 1,152 k-points, spin-polarised) on 4 vCPUs (AMD EPYC), summing to 5.0 min.", "r²SCAN single point, 5 runs (12 atoms, spin-polarised): from 7 s (256 k-points, light settings) to 15 s (576 k-points) on 16 vCPUs (AMD EPYC), summing to 51 s.", "r²SCAN relaxation, 4 runs (spin-polarised): from 9 s (6 atoms, 392 k-points, 5 steps) to 16 s (12 atoms, 196 k-points, 5 steps) on 16 vCPUs (AMD EPYC), summing to 49 s.", "r²SCAN single point with band energies (12 atoms, 576 k-points, bands at 126 k-points, spin-polarised): 21 s on 16 vCPUs (AMD EPYC).", "Together these used 53 vCPU-minutes."]}}